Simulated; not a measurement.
{"material": "amorphous Si₅₅La₃₀Ti₁₀B₅ oxide", "nominal_atomic_percent": {"B": 1.77, "La": 10.62, "O": 64.6, "Si": 19.47, "Ti": 3.54}, "how_its_cells_were_made": "The learned potential PET-MAD-S 1.6 cooled 6 melts of about 99 atoms (starting temperature 4000 to 4400 K) at 110 to 120 K/ps, with its pressure corrected to DFT's, to 45% of their starting temperature, and then to 300 K in a few ps. VASP, in r²SCAN+rVV10 without spin, then relaxed each glass's atoms and volume at 0 K. Springs kept the hot anions from pairing. So fast a quench leaves more disorder than a real glass has, and the composition may really crystallise or unmix.", "cell": "Number 2 of 6. One cell's values scatter about the glass's.", "atoms_in_the_cell": {"B": 1, "La": 11, "O": 64, "Si": 20, "Ti": 3}, "structure": {"method": "A learned potential's quench, last relaxed in r²SCAN+rVV10 by our DFT code.", "cubic_cell_side_angstrom": 11.239, "positions_angstrom": {"B": [[6.15, 8.44, 10.79]], "La": [[8.71, 8.59, 5.81], [7.61, 3.0, 9.53], [3.34, 7.37, 0.05], [3.65, 0.21, 6.74], [6.35, 1.49, 1.88], [6.46, 6.36, 1.56], [0.91, 7.72, 8.88], [0.07, 11.03, 9.78], [10.6, 0.11, 3.41], [5.44, 7.01, 8.25], [1.92, 3.07, 2.06]], "O": [[4.87, 4.89, 6.91], [10.6, 0.1, 7.42], [8.14, 1.21, 7.45], [7.94, 5.25, 11.2], [0.69, 2.27, 3.93], [5.87, 3.02, 0.06], [6.31, 3.03, 4.0], [5.17, 9.16, 9.92], [8.95, 10.9, 5.44], [0.78, 10.79, 5.26], [3.18, 7.21, 9.07], [8.2, 10.0, 8.21], [2.37, 5.0, 6.24], [6.32, 8.02, 6.01], [10.98, 4.44, 5.16], [1.8, 9.43, 10.79], [8.14, 7.56, 8.44], [4.35, 5.16, 0.76], [4.18, 4.5, 4.35], [4.7, 4.54, 9.46], [11.17, 3.7, 10.6], [5.75, 8.57, 0.98], [3.19, 9.52, 1.76], [1.58, 10.13, 7.81], [4.2, 2.01, 5.39], [1.56, 5.27, 2.09], [10.4, 6.07, 9.34], [5.84, 2.57, 8.07], [3.25, 2.92, 11.01], [4.03, 6.93, 5.55], [8.42, 4.26, 4.93], [2.48, 0.57, 0.51], [5.91, 7.05, 10.52], [8.5, 1.96, 3.22], [0.02, 1.84, 1.21], [4.2, 2.43, 2.71], [10.88, 8.75, 6.78], [8.94, 3.01, 0.61], [3.23, 3.09, 7.88], [9.34, 6.1, 6.53], [3.87, 0.72, 9.47], [7.91, 4.43, 2.44], [7.17, 5.11, 8.34], [5.26, 11.1, 0.59], [9.62, 9.08, 3.6], [10.08, 8.96, 9.73], [1.08, 6.6, 11.15], [4.15, 9.57, 5.58], [5.2, 8.17, 3.51], [1.43, 1.6, 9.54], [8.41, 7.31, 2.0], [9.61, 3.95, 8.46], [7.5, 8.96, 10.59], [0.63, 10.44, 1.75], [5.81, 10.92, 3.15], [7.01, 0.56, 9.75], [10.32, 5.14, 1.37], [1.06, 4.61, 8.4], [5.74, 10.9, 7.76], [9.77, 1.44, 10.15], [9.66, 6.57, 4.15], [11.14, 7.44, 2.12], [1.11, 2.67, 6.54], [9.99, 2.03, 5.71]], "Si": [[8.53, 8.85, 9.37], [8.85, 4.58, 1.07], [7.22, 0.07, 8.19], [10.91, 4.52, 9.25], [1.99, 10.27, 0.95], [9.63, 5.32, 5.15], [3.84, 5.35, 5.69], [4.96, 8.26, 5.14], [0.09, 2.84, 5.29], [0.4, 10.19, 6.68], [4.67, 2.92, 4.18], [9.4, 0.76, 6.5], [9.71, 7.65, 2.86], [10.37, 2.41, 0.04], [4.57, 3.93, 11.0], [4.75, 3.69, 8.04], [0.43, 6.11, 1.32], [1.93, 3.83, 7.29], [2.75, 1.47, 10.39], [7.89, 3.35, 3.72]], "Ti": [[5.01, 9.65, 2.29], [5.31, 10.98, 10.07], [8.76, 5.79, 8.26]]}}, "density": {"method": "The volume that VASP's r²SCAN+rVV10 gave after the learned potential's quench.", "known_error": "It was 4% from the measured density (root mean square) in 45 oxide glasses and dense films.", "g_per_cm3": 3.82}, "thermal_conductivity": {"method": "Calculated by the harmonic theory of Allen and Feldman, in r²SCAN+rVV10 without spin, by our plane-wave PAW DFT code. That relaxed the cell's atoms again at its volume, to 0.003 eV/Å, and found its force constants by perturbation theory, at 500 eV and Γ. They were interpolated to 4×4×4 wavevectors, with the long-ranged forces of the Born charges. A mode's diffusivity sums its couplings to the others by the heat flux, and we gave that sum's delta function a Gaussian's standard deviation of 1.3 meV, which is four spacings of the lower half of the modes. The modes have Bose–Einstein statistics, and the structure is frozen at every temperature. Anharmonicity, the long free paths of sound waves, any electrons' heat and a film's interfaces are left out.", "known_error": "It usually reads low, and it failed its check on films. For about 55 bulk oxide glasses at room temperature, it gave a median 0.8 of the measured value, and 0.65 to 1.1 for eight in ten. About a quarter of those were measured as diffusivities, which we multiplied by our own heat capacities. For 19 oxide and nitride films the median was 0.8 too, but that range was 0.5 to 1.6, and it predicted the changes between one laboratory's films no better than assuming none. In–Zn and In–Ga–Zn oxides read 0.45 to 0.75, and no oxide of Hf or Zr could be checked. Other temperatures are nearly unchecked, and the cold values can be much lower still, as Si₃N₄'s was at 100 K.", "at_300_k_w_per_m_k": 0.621, "along_x_y_and_z_at_300_k_w_per_m_k": [0.649, 0.604, 0.611], "by_temperature_w_per_m_k": {"100 K": 0.344, "150 K": 0.453, "200 K": 0.527, "250 K": 0.581, "300 K": 0.621, "400 K": 0.677, "500 K": 0.713, "600 K": 0.736}}, "dielectric_response": {"method": "Perturbation theory in r²SCAN+rVV10 by our DFT code, on a shifted 2×2×2 mesh, with the ions' part from the harmonic modes at Γ. One soft mode can dominate that part in a cell.", "known_error": "These weren't themselves checked against measurements. In 356 oxide cells both constants were a median 2% above those of a method in VASP, whose static constant erred by about 25% against measured oxides. That one was 1.6 to 1.8 times too high for five of nine films with much La or Zr, and only 0.4 to 0.6 of the four highest measured constants, those of Nb₂O₅, SrTa₂O₆, LaLuO₃ and a bismuth borate.", "electronic_dielectric_constant": 3.0, "static_dielectric_constant": 10.1, "mean_born_charges_e": {"B": 2.34, "La": 4.0, "O": -1.94, "Si": 3.3, "Ti": 3.95}}, "run_times": ["r²SCAN+rVV10 relaxation, perturbation theory with a field and Allen–Feldman sums in our DFT code (99 atoms): 569 s on 16 vCPUs (AMD EPYC)."]}